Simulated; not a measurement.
{"formula": "Rb2CaMgBr6", "space_group": "Fm-3m", "property": "point defect", "of": {"defect": "Ca vacancy"}, "method": {"name": "r²SCAN+rVV10 supercell at one k-point, searched from several starting structures in PBEsol, corrected for its size, and set against HSE06's band edges", "program": "VASP 6.6.1, with our DFT code for the band edges and the permittivity, and pydefect 0.10.1 for the correction"}, "notes": ["Charges from +2 to −2 were calculated, in a supercell of 50 atoms whose images lie 10.9 Å apart. There, at one mean-value k-point, away from Γ, VASP relaxed 22 defect structures with PBEsol, and then, with r²SCAN+rVV10, the best at each charge that the defect held. A relaxation stops, often at its first step in the second functional, once it is predicted to gain under 4 meV more in the first or 8 meV in the second, and that gain is counted. One that runs out of steps may have up to 50 meV left. The size correction (after Kumagai and Oba) uses a static permittivity of 11.6.", "Only the nearest neighbours are listed, so longer bonds may be left out.", "The remaining notes are on the crystal's structure and ground state.", "The gap of a halide in r²SCAN+rVV10 is typically 25 to 35% too narrow, by our tests."], "caution": "Some of these results are doubtful; see the notes after them.", "structure": {"cell": {"a": 10.905}, "sites": [["Rb", "8c", 0.25, 0.25, 0.25], ["Ca", "4a", 0, 0, 0], ["Mg", "4b", 0.5, 0.5, 0.5], ["Br", "24e", 0.2582, 0, 0]], "relaxed_in": "r²SCAN+rVV10", "starting_structure": "a calculated one from the Alexandria database"}, "values": {"stable_charges": null, "transition_levels": null, "formation_energy_with_fermi_level_at_valence_band_top_eV": null, "formation_energy_with_fermi_level_in_mid_gap_eV": null}, "ground_state": {"method": "r²SCAN+rVV10", "program": "our DFT code", "energy_above_hull_meV_per_atom": 25, "magnetic_order": "none"}, "notes_on_the_results": {"notes": ["The band edges are HSE06's, by our DFT code, 5.3 eV apart. Aligned by the mean electrostatic potential, HSE06's valence-band top lies 0.45 eV below r²SCAN+rVV10's, and its conduction-band bottom 0.03 eV above r²SCAN+rVV10's, whose gap is 4.80 eV with the supercell's settings. Unless it is said below, a deep level stays put while those edges move, so its depth changes by that edge's shift.", "The defect's levels aren't settled, since at a charge of +2, +1 and 0 the whole cell rearranged. Started from the same rearrangement, the perfect supercell falls by 0.37 eV in PBEsol, so at the search's rough settings the crystal itself isn't stable.", "The study goes on without counting those runs of the defect, so none of the numbers below is settled. That leaves no calculated state at a charge of +2, though one there may be stable. It may lie far lower, so any formation energy below may be far too high, and any charge beyond those that were calculated is a guess. Started from the distortion around one of the defect's states, the perfect supercell falls by 0.37 eV in PBEsol, and each state's energy may hold a gain of that kind. As the Fermi level rises through the gap, the defect's charge goes from 0 to −2. (0/−2) lies 0.83 eV above the valence-band top and 4.45 eV below the conduction-band bottom. It takes more than one electron at once (negative U), and there the charge −1 lies 0.38 eV higher.", "At a charge of −2, its 6 nearest Br (at first 2.82 Å away) move by under 0.05 Å on average. At a charge of 0, one Br atom nearby moves 1.9 Å towards the site, and then has 2 Br at 2.55 Å.", "Formation energy, not settled: −0.02 eV with the Fermi level in mid-gap (3.61 eV at the valence-band top and −5.30 eV at the conduction-band bottom), under the conditions of growth that favour the defect most, with a chemical potential, counted from the element at 0 K, of −4.93 eV for Ca, in equilibrium with Br₂ gas at 1000 K and 1 bar, solid RbCaBr₃ (structure by analogy) and solid Rb₄CaBr₆ from Alexandria. Under the conditions that favour it least, it costs 3.08 eV more. Where the energy is below zero, the defect would form until it had moved the Fermi level. These energies put the crystal 25 meV per atom above its competing phases of other formulas, which is within the functional's error, so it is taken as level with them, which narrows the chemical potentials' range or fixes them.", "At a charge of 0 the defect can capture an electron from the conduction-band bottom, which frees 4.08 eV. Its luminescence isn't settled, since its level (0/−1) turns on whether one of its orbitals moves with a band edge, which is in doubt, so these numbers are only for information. The atoms then rearrange, by 24.4 amu^½ Å in mass-weighted distance, and give 3.06 eV to phonons, so the emission peaks at 1.02 eV. Of that relaxation, 0.38 eV is the correction for the cell's size, mostly for the ions' polarisation beyond it. The motion and its forces are only those within the cell. An atom moves by 1.5 Å or more, so that distance is too long if a like site lies nearer. By the forces that set off that motion, the phonons' mean energy is 14 meV, and so the Huang–Rhys factor is 214. That makes the band 0.49 eV wide at half its height in the cold, and 0.95 eV at 300 K. The two states' parabolas cross 0.08 eV up, which is the classical barrier to capture without light. Any error in HSE06's gap passes into these energies. This capture is at the level (0/−1), 1.21 eV above the valence-band top and 4.08 eV below the conduction-band bottom. That isn't among the levels above, since the state at a charge of −1 misses being stable by 0.38 eV where it comes nearest. In that state, with one unpaired electron and 60% of the atoms' spin on six Br, its 6 nearest Br (at first 2.82 Å away) move by under 0.05 Å on average.", "At a charge of +2, +1 and 0 at least one starting structure didn't settle, or rearranged the whole cell, and is left out. At a charge of 0 or above, the vacancy's holes can bond the anions around it in many ways. So further starting structures brought those anions together, or moved one towards the empty site. The most promising new structures, if any, were also relaxed in r²SCAN+rVV10, and count where it finds them clearly lower. A still lower one isn't ruled out. Not every starting structure settled in the search for a distortion that traps a hole at a charge of −2, so a lower state at a charge of −1 may have been missed.", "These further numbers aren't settled. States at a charge of +2, +1 and 0 aren't counted, since the whole cell rearranged. If they are counted, then by r²SCAN+rVV10's own states, at +2, +1, 0, −1 and −2, (+1/0) lies 0.34 eV above the valence-band top, (0/−2) lies 1.42 eV above the valence-band top and the uncounted state at a charge of +2 misses being stable by 1.04 eV. A carrier in a wide orbital is counted from its band edge there, and moves with it from r²SCAN to HSE06. The energy of so spread a hole depends on the cell. At its one k-point, the perfect crystal's highest filled level lies 0.09 eV below the valence-band top. A rearranged cell's energy may include the 0.37 eV that the perfect supercell gains too. At a charge of −1 the search for a trapped hole found one that is bound by 1.53 eV, but without the hole that structure relaxes in PBEsol to 0.46 eV below the counted one at −2. The distortion that traps the hole costs 1.58 eV, so that its light would peak at 2.18 eV."], "on_the_method": {"known_error": "This sort of defect wasn't checked systematically, but donors' levels deeper than 0.1 eV were 0.4 eV from measured ones on average, and anion vacancies' 0.6 eV; formation energies were 0.5 eV off for Schottky and Frenkel pairs, nearly all in halides, and a like calculation of neutral oxygen vacancies was 0.8 eV off."}}, "run_times": {"this_property": ["Our DFT code, r²SCAN single point, 2 runs (10 atoms): 5 s (3×3×3 k-mesh) and 8 s (5×5×5 k-mesh) on 4 vCPUs (Intel Xeon).", "Our DFT code, r²SCAN single point with band energies, 3 runs (10 atoms): from 6 s (3×3×3 k-mesh, bands at 2 k-points) to 11 s (4×4×4 k-mesh, bands at 4 k-points) on 4 vCPUs (Intel Xeon), summing to 28 s.", "Our DFT code, HSE06 single point (10 atoms, 16 k-points): 11 s on 16 vCPUs (Intel Xeon).", "Our DFT code, r²SCAN DFPT Γ-point phonons, permittivity and Born charges with their ground state (10 atoms, 3×3×3 k-mesh, further k-points of its own for the field's response): 67 s on 4 vCPUs (Intel Xeon).", "pydefect, finite-size charge corrections, 29 runs: 1 to 5 s each on 4 vCPUs, summing to 77 s.", "Its runs, timed or not, include those on the perfect crystal, and any on an element, but not those behind its hull of competing phases."]}}